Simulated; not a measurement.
{"film": "Ru", "face": "Ru(10-15)", "precursor": "Ru(tmm)(CO)3", "co_reactants": ["O2", "H2"], "abbreviations": {"tmm": "trimethylenemethane, C4H6"}, "about": "A calculated cycle of thermal atomic layer deposition (ALD), in growth on one face of the film itself, so it says nothing of nucleation on another material. Its values are calculated, and use a measurement only where they say so. The precursor and the process may never have been tried, and volatility wasn't calculated. * marks an adsorbed species, (g) a gas and (s) a solid. Formulas show which atoms are joined, and no multiple bonds.", "caveat": "In rev-vdW-DF2's tests of this slab with Cl, CO and an adatom, a finer k-mesh than the energies' moved an energy of adsorption by up to 0.01 eV (0.6%), a wider cell (where the site was the same) by 0.01 eV (0.6%), and more held layers by 0.13 eV (7.0%), where the percentages are of those energies' mean size.", "series": ["Thermal ALD on Ru(10-15) with O2 and then H2, in which the metal's precursor changes", "Thermal ALD on Ru(10-15) from Ru(tmm)(CO)3, in which the co-reactant changes", "Thermal ALD from Ru(tmm)(CO)3 and O2 and then H2, in which the film or its face changes"], "conditions": "Ru(tmm)(CO)3 at 10 Pa for 2 s, then O2 at 100 Pa for 10 s, then H2 at 100 Pa for 10 s, each followed by 5 s in vacuum.", "method": {"slab": "The slab was cut from the crystal at rev-vdW-DF2's lattice (a = 2.711, c = 4.276 Å), and is 7.2 Å thick, with its lowest 50% of atoms held. It has narrow (0001) terraces, between steps of both close-packed sorts.", "dft": "Plane-wave PAW DFT in our DFT code. Each adsorbed fragment and each step was calculated alone on a slab about 11 to 14 Å wide. Learned potentials proposed poses and paths, and rev-vdW-DF2 gave the structures and the adsorbates' harmonic vibrations. r²SCAN+rVV10, optB88-vdW and RPBE are single points on those. optB88-vdW is close kin to rev-vdW-DF2, so their agreement shows little. RPBE has no dispersion, and can leave a molecule unbound on those structures, which acts as a false barrier to its landing, so its kinetics means little for bulky precursors.", "network": "The steps were listed by rule: the loss of each ligand, the scissions of small fragments, chosen transfers of H and of ligands, and the ways to volatile products. A step outside that list may be faster. A metal complex or silane that any of our cycles doses is taken only in the pose in which it lands, even where a step makes it on the face. Some have a form that is lower by 0.2 to about 2 eV, so such a step can be far too slow. A larger ligand breaks down only by the one or two routes that a rough search with the learned potential PET-MAD found easiest, and takes H in one order. That choice matters: for one Ru precursor, adding other cycles' carbon fragments cut the growth 7 to 600 times, and the precursor's own deposition thousands of times.", "rates": "Harmonic transition-state theory, on the adsorbates' own modes less a saddle's lowest, with those under 50 cm⁻¹ raised to that, and ideal gases with their full entropy. There's no tunnelling, and equivalent paths count once. Diffusion and a molecule's landing in its adsorbed state are assumed to have no barrier. An atom joins or leaves a solid, with no barrier, as a bare adatom. On a flat face a lone one usually lies well above the solid, so the last ligand may leave more easily at a real step or island. A metal atom can also do so with one of the face's O, as at a kink, and in a further run with one halogen. Either can give etching, which may or may not be real. Where DFT's layers of a compound film's own elements, or of Al or Zn, gather into islands, atoms also pass straight between those and the solids, which can speed etching as well as growth, though a step's values are a lone adatom's. Other atoms first have to leave theirs.", "simulation": "Our own mean-field rate equations, with 15 sites a nm² and nothing fitted to measurements, ran from the clean face for up to 100 cycles. Residues can go on building up for thousands, so even a growth that isn't marked as still changing may later fall, or stop. By-products never return, one with a metal, Si or B but no C or H leaves no faster than its vapour pressure in that functional allows (where it isn't also a reactant, and the calculated solids and 100 Pa of O2 can make it up; RPBE's is often many powers of ten above the others', and can give false etching), and the face keeps its structure. In a cycle, residues stay on top and block the face, and a solid that their chemical potentials favour is only noted. The precursor was also run by itself, on the steps that all its cycles on this face share, and once more with its metal's carbides, nitrides, oxides and phosphides free to grow and one atomic layer of the film within reach. Any carbon of its own can also become graphite, with no barrier, in a third such run, and in no other. In those three its own O, and its N except on a nitride, are crowded as its other fragments are. No other solid has a surface of its own, so the model can miss the growth of an oxide that ends a real window. The cycles ended sooner only where they repeated exactly, or were very slow to integrate. Any others are marked as still changing if their deposit varied by over 5% plus 0.005 atoms a nm² in the last 30, unless they swing. A swing's mean can depend on the time steps. Bare foreign adatoms that are under 1e-20 a site name no solid, unless the face also holds islands of them, or bare carbon chains.", "crowding": "A fragment's binding weakens as in DFT's layers of it, or of one with the same two or more atoms other than H, and steeply beyond the densest, which a small cell can make too sharp for a large ligand. Any other, and NH3, is raised by the layer's spreading pressure times its van der Waals footprint, and if it's volatile by at most its binding. Any attraction in DFT's layers is left out, unless single atoms gather into islands. A gas with a calculated vapour pressure counts as volatile above 1e-4 Pa, a sharp switch that can itself start or stop the growth. Only this cycle's own layers lend their curves, so another cycle on this face may crowd the same fragment differently. A molecule that may lie on top of the layer takes almost no room, so one that evaporates slowly can pile up past a layer. A metal complex's saddle is raised as its reactants are, and any other by the mean of its two sides. There are no hydrogen bonds between unlike species, so NH3 and H2O are hindered too much. In 5678 of our rev-vdW-DF2 calculations of a fragment or a saddle in a layer of another, made after this rule was chosen, the mean rise was 0.52 eV, and 0.80 eV by this rule, whose mean error was 0.50 eV (77% of the rises' mean size). 40% of those layers were of O, CO, Cl or F, and 75% on pure metals. A full layer can jam, since a step's products need their whole size in it, which can give a false lack of growth. Growth can be very sensitive to those sizes: making one residue 7% smaller cut one cycle's a hundredfold, and giving fragments that differ only in H their own sizes, in place of one, moved some onsets by over 200 K, in several functionals alike. The model also assumes that H crowds only H, that bare metal atoms crowd only each other, that a co-reactant's own O, N, halogen, Si, B, Al or Zn species crowd only each other (but for O beside a halide or oxide precursor), and that all the rest crowd each other. In DFT's layers those groups do crowd each other. The assumption stands in for a real layer's defects and for reactions on top of it, so the groups' amounts can add up to more than a real face holds. One further run has a single group. Where a layer was calculated in two cells, and its lone fragment binds more strongly in the wider one than in the narrower, that gain is left out, as is any smaller repulsion. Here an adsorbed metal atom with two or more O and nothing else is crowded as those O are, since by its footprint it would take the place of a layer of O. DFT's few cells of such oxides among O crowd them less than that, so their escape may be underestimated."}, "checks_against_measurements": ["This model missed our pass mark against published processes (70% of each outcome right, and temperatures within 50 K, better than guessing their median and 75% in order). So did an earlier version, whose cases guided its changes. It ran at its own doses, on flat faces, and is fitted to no case, but wasn't built blind to any. Growth counted, self-limited or not, at any temperature that the paper tried, unless one foreign solid stayed favoured. The figures are rev-vdW-DF2's. Its new cases are too few for a pass. Of 6 processes that grew the metal, it grew it in 3, but all of those are just old cases with one more dose. In 6 that grew an oxide or a nitride, it grew no metal, but nothing else either. For 7 precursors, its temperatures of decomposition were a mean 219 K from the published ones (42% of the absolute temperature; +162 K with its sign), or 120 K (23%; +40 K) if their carbon can become graphite, against 85 K for guessing their median. Many of the published ones are only upper bounds, and one is disputed. On the old cases, which are no test of the changes, it grew the metal in 19 of the 24 that did (RPBE in 4, and rev-vdW-DF2 in 2 if every adsorbate crowds every other), and wrongly in 3 of the 11 that didn't. It was off by 78 K (16%; +58 K) in 18 lowest reported temperatures of growth, against 47 K for guessing, and by 267 K (50%; +255 K) in 8 of decomposition, or 126 K (24%; +37 K) with graphite, against 86 K. Temperatures outside 50 to 650 °C count as those ends, and without graphite 9 of the 15 precursors didn't decompose below 650 °C. Most of the processes that grew the metal burn the ligands of Ru, Rh or Ir, and none confirms the model's growth from a chloride, or of a silicide or an aluminide.", "Against the tabulated enthalpies of 26 whole reactions of 12 precursors (halides, carbonyls and RuO₄), for each molecule of precursor, the mean absolute error was 1.57 eV (47% of the mean size) in rev-vdW-DF2, 1.59 (47%) in r²SCAN+rVV10, 1.94 (57%) in optB88-vdW and 1.76 (52%) in RPBE. Every one was too far uphill in every method, so the methods' spread doesn't show this error. VASP repeated three of them in all but RPBE, and was a further 0.05 to 0.36 eV uphill (2% to 13% of the error). In rev-vdW-DF2, 93 differences between them of over 0.3 eV (5.1 on average) were 15% off, and 95% had the right sign. So rev-vdW-DF2 missed our pass mark (0.5 eV and 15%). For 3 that burn two precursors' ligands, the mean absolute error was 5.53 eV (8.9% of the mean size) in rev-vdW-DF2, 4.46 (7.1%) in r²SCAN+rVV10, 5.67 (9.1%) in optB88-vdW and 4.88 (7.8%) in RPBE. So rev-vdW-DF2 missed our pass mark (the same).", "Against 15 barriers of small molecules on Ru, Rh, Ir and NiAl, derived from measurements (three are those of functionals that match molecular beams, one of them RPBE), the mean absolute error was 0.41 eV (46% of the mean size) in rev-vdW-DF2, 0.50 (55%) in r²SCAN+rVV10, 0.35 (39%) in optB88-vdW and 0.16 (18%) in RPBE. On average rev-vdW-DF2 put the 7 from the gas 0.56 eV (77%) too low, the 5 splittings on the surface 0.29 eV (31%) too low and the 3 recombinations 0.28 eV (22%) too high. In rev-vdW-DF2, 29 differences between them of over 0.2 eV (0.87 on average) were 58% off, and 86% had the right sign. So rev-vdW-DF2 missed our pass mark (0.2 eV and 25%, with differences under 50% off and 85% right in sign). RPBE met it. Trends between faces are barely tested. No measured case had a halogen, a precursor or a large ligand, or was on Mo or a silicide.", "Against 9 binding energies of H, O and small molecules on Ru, Rh and Ir, derived from measurements, the mean absolute error was 0.33 eV (29% of the mean size) in rev-vdW-DF2, 0.49 (43%) in r²SCAN+rVV10, 0.33 (29%) in optB88-vdW and 0.29 (25%) in RPBE. In rev-vdW-DF2, all of them were too strong. RPBE's error is mostly that of NH₃ and two alkanes, which it binds too weakly or not at all. In rev-vdW-DF2, 7 differences between them of over 0.2 eV (0.61 on average) were 25% off, and 100% had the right sign. So rev-vdW-DF2 missed our pass mark (0.2 eV and 25%, with differences under 50% off and 85% right in sign). Trends between faces are barely tested. No measured case had a halogen, a precursor or a large ligand, or was on Mo or a compound."], "this_network": {"fragments": 75, "steps": {"with a saddle": 133, "with no saddle on their lowest proposed path": 1, "with an estimated top": 3}, "layers": 11}, "how_steps_are_given": "Each functional's list is the reaction energy and the barrier (electronic, in eV), and log10 of the rate constant per second at 200, 300 and 400 °C. All are for the bare face, and count from reactants that lie apart, so crowding changes them. A rate is the constant times each reactant's coverage, and a landing's is for one site at its dose's pressure. The bonds and the prefactor are rev-vdW-DF2's, and the prefactor goes with the electronic barrier at 300 °C. The lists of fastest steps rank only scissions, chosen transfers and desorption, and not additions or most other reverse steps, which may be faster.", "cycle": {"simulation": "rev-vdW-DF2's at 275 °C", "outcome": "self-limited growth", "its last cycle's balance for each Ru atom, to two figures, without traces but with side reactions, which an endless supply of gas can make huge": "Ru(tmm)(CO)3(g) + 0.2 H2(g) + 5.5 O2(g) → Ru(s) + 3.8 CO2(g) + 3.2 CO(g) + 3.2 H2O(g)", "route": "One closed route along that cycle's net flows, for one unit of Ru. Others run beside it, so its net reaction needn't be the balance. On balance this route takes up no H2.", "net": {"reaction": "Ru(tmm)(CO)3(g) + 11/2 O2(g) → Ru(s) + 4 CO2(g) + 3 CO(g) + 3 H2O(g)", "electronic energy, and free energy at 200, 300 and 400 °C with each gas at 1 bar, in eV": {"rev-vdW-DF2": [-20.76, -23.05, -23.53, -24.0], "r²SCAN+rVV10": [-20.36, -22.64, -23.12, -23.59], "optB88-vdW": [-20.79, -23.08, -23.56, -24.03], "RPBE": [-20.54, -22.83, -23.31, -23.78]}, "agreement": "The functionals agree on the sign at 300 °C, where they differ by up to 0.44 eV, or 2% of its mean size.", "by_other_methods": {"about": "Enthalpy at 298 K, partly from measurement. The gases and the solid's free atoms are in each method, in Gaussians, with rev-vdW-DF2's vibrations. The atoms condense by their elements' measured enthalpies of sublimation (CRC Handbook, 2000), and a compound forms from its elements in rev-vdW-DF2. It has no spin–orbit coupling, whose lowering of a heavy atom would put deposition further downhill. No rate or simulation uses it. Against the tabulated enthalpies of 12 reductions of gaseous halides and oxides by H₂, the mean absolute error was 0.46 eV (20% of the mean size) in ωB97M-V, 0.55 (23%) in ωB97M(2) and 0.35 (15%) in CCSD(T). So ωB97M-V missed our pass mark (0.5 eV and 15%). On the 26 reactions by which the slabs' methods were checked, the mean absolute error was 0.72 eV (21% of the mean size) in ωB97M-V, 0.85 (25%) in ωB97M(2) and 0.32 (9.4%) in CCSD(T). On the 3 that burn ligands, the mean absolute error was 1.68 eV (2.7% of the mean size) in ωB97M-V, 1.68 (2.7%) in ωB97M(2) and 0.32 (2.1%) in CCSD(T) (on the 1 that gave a value). No scored case had Rh or Ir.", "enthalpy_at_25_°C_eV": {"CCSD(T)": -23.11, "ωB97M-V": -23.2, "ωB97M(2)": -22.38}}}, "doses": [{"dose": "Ru(tmm)(CO)3", "sum": "Ru(tmm)(CO)3(g) → Ru(s) + 3 CO(g) + 3 H2(g) + 2 C2*", "steps": [{"step": "Ru(tmm)(CO)3(g) → Ru(tmm)(CO)3*", "rev-vdW-DF2": [-4.77, 0.0, 3.7, 3.7, 3.6], "r²SCAN+rVV10": [-5.42, 0.0, 3.7, 3.7, 3.6], "optB88-vdW": [-4.58, 0.0, 3.7, 3.7, 3.6], "RPBE": [-2.24, 0.0, 3.7, 3.7, 3.6]}, {"step": "Ru(tmm)(CO)3* → Ru(CO)3* + tmm*", "note": "Its lowest proposed path had no saddle. Any further barrier is the height of a pose on that path over the lowest one.", "rev-vdW-DF2": [-0.83, 0.25, 12.3, 12.6, 12.9], "r²SCAN+rVV10": [-0.87, 0.26, 12.2, 12.6, 12.9], "optB88-vdW": [-0.87, 0.34, 11.3, 11.8, 12.2], "RPBE": [-1.05, 0.19, 12.9, 13.1, 13.1], "log10_prefactor": 14.8}, {"step": "Ru(CO)3* → Ru(CO)2* + CO*", "rev-vdW-DF2": [-0.32, 0.03, 12.9, 13.0, 13.0], "r²SCAN+rVV10": [-0.32, 0.05, 12.7, 12.8, 12.9], "optB88-vdW": [-0.2, 0.03, 13.0, 13.0, 13.1], "RPBE": [-0.12, 0.01, 13.0, 13.1, 13.1], "bonds_at_the_saddle": "Ru–C 2.19 Å", "log10_prefactor": 13.3}, {"step": "tmm* → CH2C(CH)CH2* + H*", "rev-vdW-DF2": [-0.32, 0.62, 8.3, 9.2, 9.8], "r²SCAN+rVV10": [-0.43, 0.61, 8.4, 9.3, 9.9], "optB88-vdW": [-0.13, 7.3, 8.4, 9.1], "RPBE": [-0.06, 0.84, 6.0, 7.2, 8.1], "bonds_at_the_saddle": "C–H 1.66 Å", "log10_prefactor": 14.6}, {"step": "CH2C(CH)CH2* → CH2C(C)CH2* + H*", "rev-vdW-DF2": [-0.76, 0.03, 13.0, 13.1, 13.1], "r²SCAN+rVV10": [-0.81, 0.02, 13.0, 13.1, 13.1], "optB88-vdW": [-0.8, 0.03, 13.0, 13.1, 13.1], "RPBE": [-0.77, 0.04, 13.0, 13.1, 13.1], "bonds_at_the_saddle": "C–H 1.45 Å", "log10_prefactor": 13.3}, {"step": "CH2C(C)CH2* → CH2C(C)CH* + H*", "rev-vdW-DF2": [0.58, 1.2, 1.8, 3.8, 5.3], "r²SCAN+rVV10": [0.55, 1.24, 1.4, 3.5, 5.0], "optB88-vdW": [0.63, 1.28, 1.0, 3.2, 4.7], "RPBE": [0.62, 1.26, 1.2, 3.3, 4.8], "bonds_at_the_saddle": "C–H 1.63 Å", "log10_prefactor": 14.4}, {"step": "CH2C(C)CH* → CH2C(C)C* + H*", "rev-vdW-DF2": [-0.11, 0.54, 9.0, 9.8, 10.3], "r²SCAN+rVV10": [-0.21, 0.5, 9.4, 10.1, 10.6], "optB88-vdW": [-0.01, 0.66, 7.7, 8.7, 9.4], "RPBE": [0.01, 0.69, 7.4, 8.5, 9.2], "bonds_at_the_saddle": "C–H 1.65 Å", "log10_prefactor": 14.5}, {"step": "Ru(CO)2* → Ru(CO)* + CO*", "rev-vdW-DF2": [-0.23, 0.05, 11.8, 12.0, 12.0], "r²SCAN+rVV10": [-0.3, 0.03, 12.1, 12.2, 12.2], "optB88-vdW": [-0.16, 0.02, 12.1, 12.2, 12.2], "RPBE": [0.05, 0.05, 11.8, 11.9, 12.0], "bonds_at_the_saddle": "Ru–C 2.24 Å", "log10_prefactor": 12.4}, {"step": "CH2C(C)C* → CHC(C)C* + H*", "rev-vdW-DF2": [0.63, 1.08, 3.4, 5.1, 6.3], "r²SCAN+rVV10": [0.61, 1.11, 3.1, 4.9, 6.1], "optB88-vdW": [0.7, 1.19, 2.2, 4.2, 5.5], "RPBE": [0.7, 1.22, 2.0, 4.0, 5.3], "bonds_at_the_saddle": "C–H 1.72 Å", "log10_prefactor": 14.7}, {"step": "CHC(C)C* → CHCC* + C*", "rev-vdW-DF2": [-1.18, 0.61, 7.2, 8.3, 9.1], "r²SCAN+rVV10": [-1.29, 0.68, 6.5, 7.8, 8.6], "optB88-vdW": [-1.16, 0.69, 6.4, 7.6, 8.5], "RPBE": [-1.2, 0.67, 6.6, 7.8, 8.6], "bonds_at_the_saddle": "C–C 1.91 Å", "log10_prefactor": 13.7}, {"step": "CHCC* → CCC* + H*", "rev-vdW-DF2": [0.32, 1.21, 1.6, 3.7, 5.1], "r²SCAN+rVV10": [0.29, 1.21, 1.6, 3.7, 5.1], "optB88-vdW": [0.36, 1.29, 0.8, 3.0, 4.5], "RPBE": [0.42, 1.33, 0.3, 2.6, 4.2], "bonds_at_the_saddle": "C–H 1.57 Å", "log10_prefactor": 14.3}, {"step": "Ru(CO)* → Ru* + CO*", "rev-vdW-DF2": [-0.05, 0.19, 10.5, 10.8, 11.1], "r²SCAN+rVV10": [-0.1, 0.19, 10.5, 10.8, 11.1], "optB88-vdW": [-0.01, 0.19, 10.5, 10.9, 11.1], "RPBE": [0.27, 0.27, 9.6, 10.1, 10.5], "bonds_at_the_saddle": "Ru–O 2.94 Å", "log10_prefactor": 12.5}, {"step": "CCC* → C2* + C*", "rev-vdW-DF2": [-0.92, 0.94, 3.4, 5.1, 6.3], "r²SCAN+rVV10": [-1.08, 0.9, 3.9, 5.5, 6.6], "optB88-vdW": [-0.82, 1.04, 2.4, 4.2, 5.5], "RPBE": [-0.85, 1.0, 2.8, 4.6, 5.9], "bonds_at_the_saddle": "C–C 1.91 Å", "log10_prefactor": 13.4}, {"step": "CO* → CO(g)", "times": "3", "rev-vdW-DF2": [2.17, 2.17, -6.0, -2.1, 0.7], "r²SCAN+rVV10": [2.4, 2.4, -8.5, -4.1, -1.1], "optB88-vdW": [2.03, 2.03, -4.6, -0.9, 1.7], "RPBE": [1.42, 1.42, 2.0, 4.5, 6.3], "log10_prefactor": 17.0}, {"step": "2 C* → C2*", "rev-vdW-DF2": [-0.15, 1.61, -4.4, -1.4, 0.7], "r²SCAN+rVV10": [-0.09, 1.7, -5.4, -2.3, 0.0], "optB88-vdW": [-0.25, 1.46, -2.9, -0.1, 1.8], "RPBE": [-0.17, 1.54, -3.7, -0.8, 1.2], "bonds_at_the_saddle": "C–C 2.25 Å", "log10_prefactor": 12.7}, {"step": "2 H* → H2*, with no saddle by assumption", "times": "3", "note": "Many starts of H2* fell apart as they relaxed on the learned potential PET-MAD, so the simulation lets it split and rejoin with no saddle, beside any path that has one. DFT didn't test that.", "reaction_energy_eV": {"rev-vdW-DF2": 0.68, "r²SCAN+rVV10": 0.75, "optB88-vdW": 0.67, "RPBE": 0.64}}, {"step": "H2* → H2(g)", "times": "3", "rev-vdW-DF2": [0.61, 0.61, 7.9, 9.0, 9.7], "r²SCAN+rVV10": [0.76, 0.76, 6.3, 7.6, 8.5], "optB88-vdW": [0.55, 0.55, 8.5, 9.5, 10.1], "RPBE": [0.41, 0.41, 10.0, 10.7, 11.1], "log10_prefactor": 14.3}, {"step": "Ru* → Ru(s)", "reaction_energy_eV": {"rev-vdW-DF2": -0.42, "r²SCAN+rVV10": -0.42, "optB88-vdW": -0.39, "RPBE": -0.36}}]}, {"dose": "O2", "sum": "11/2 O2(g) + 2 C2* → 4 CO2(g) + 3 O*", "steps": [{"step": "O2(g) → O2*", "times": "11/2", "rev-vdW-DF2": [-2.83, 0.0, 5.2, 5.1, 5.1], "r²SCAN+rVV10": [-2.8, 0.0, 5.2, 5.1, 5.1], "optB88-vdW": [-2.86, 0.0, 5.2, 5.1, 5.1], "RPBE": [-2.23, 0.0, 5.2, 5.1, 5.1]}, {"step": "O2* → 2 O*, with no saddle by assumption", "times": "11/2", "note": "Many starts of O2* fell apart as they relaxed on the learned potential PET-MAD, so the simulation lets it split and rejoin with no saddle, beside any path that has one. DFT didn't test that.", "reaction_energy_eV": {"rev-vdW-DF2": -3.57, "r²SCAN+rVV10": -3.83, "optB88-vdW": -3.57, "RPBE": -3.41}}, {"step": "C2* + O* → CCO*", "times": "2", "rev-vdW-DF2": [0.94, 2.08, -9.1, -5.3, -2.5], "r²SCAN+rVV10": [1.05, 2.27, -11.1, -6.9, -3.9], "optB88-vdW": [0.93, 2.06, -9.0, -5.1, -2.4], "RPBE": [0.85, 2.01, -8.4, -4.7, -2.0], "bonds_at_the_saddle": "C–O 1.93 Å", "log10_prefactor": 13.0}, {"step": "CCO* → CO* + C*", "times": "2", "rev-vdW-DF2": [-0.47, 0.57, 8.2, 9.2, 9.9], "r²SCAN+rVV10": [-0.55, 0.64, 7.4, 8.6, 9.4], "optB88-vdW": [-0.4, 0.54, 8.5, 9.5, 10.2], "RPBE": [-0.33, 0.44, 9.6, 10.4, 10.9], "bonds_at_the_saddle": "C–C 1.89 Å", "log10_prefactor": 14.2}, {"step": "C* + O* → CO*", "times": "2", "rev-vdW-DF2": [0.33, 1.22, -0.2, 2.0, 3.6], "r²SCAN+rVV10": [0.4, 1.34, -1.5, 1.0, 2.7], "optB88-vdW": [0.28, 1.19, 0.2, 2.4, 3.9], "RPBE": [0.35, 1.28, -0.9, 1.5, 3.2], "bonds_at_the_saddle": "C–O 1.93 Å", "log10_prefactor": 12.8}, {"step": "CO* + O* → CO2*", "times": "4", "rev-vdW-DF2": [0.99, 1.53, -3.2, -0.3, 1.6], "r²SCAN+rVV10": [1.0, 1.62, -4.2, -1.2, 0.9], "optB88-vdW": [0.97, 1.52, -3.1, -0.3, 1.7], "RPBE": [0.99, 1.55, -3.4, -0.5, 1.5], "bonds_at_the_saddle": "O–C 1.83 Å", "log10_prefactor": 13.1}, {"step": "CO2* → CO2(g)", "times": "4", "rev-vdW-DF2": [1.19, 1.19, 3.8, 6.0, 7.5], "r²SCAN+rVV10": [1.48, 1.48, 0.7, 3.4, 5.3], "optB88-vdW": [1.13, 1.13, 4.4, 6.5, 7.9], "RPBE": [0.19, 0.19, 13.0, 13.1, 13.1], "log10_prefactor": 16.4}]}, {"dose": "H2", "sum": "3 H2(g) + 3 O* → 3 H2O(g)", "steps": [{"step": "H2(g) → H2*", "times": "3", "rev-vdW-DF2": [-0.61, 0.0, 5.8, 5.7, 5.7], "r²SCAN+rVV10": [-0.76, 0.0, 5.8, 5.7, 5.7], "optB88-vdW": [-0.55, 0.0, 5.8, 5.7, 5.7], "RPBE": [-0.41, 0.0, 5.8, 5.7, 5.7]}, {"step": "H2* → 2 H*, with no saddle by assumption", "times": "3", "note": "Many starts of H2* fell apart as they relaxed on the learned potential PET-MAD, so the simulation lets it split and rejoin with no saddle, beside any path that has one. DFT didn't test that.", "reaction_energy_eV": {"rev-vdW-DF2": -0.68, "r²SCAN+rVV10": -0.75, "optB88-vdW": -0.67, "RPBE": -0.64}}, {"step": "H* + O* → OH*", "times": "3", "rev-vdW-DF2": [0.39, 1.27, 0.4, 2.7, 4.3], "r²SCAN+rVV10": [0.43, 1.38, -0.8, 1.6, 3.4], "optB88-vdW": [0.38, 1.32, -0.2, 2.2, 3.9], "RPBE": [0.34, 1.34, -0.4, 2.0, 3.7], "bonds_at_the_saddle": "O–H 1.42 Å", "log10_prefactor": 13.8}, {"step": "OH* + H* → H2O*", "times": "3", "rev-vdW-DF2": [0.83, 1.33, -0.3, 2.0, 3.7], "r²SCAN+rVV10": [0.91, 1.45, -1.6, 1.0, 2.8], "optB88-vdW": [0.84, 1.39, -0.9, 1.5, 3.3], "RPBE": [0.77, 1.46, -1.8, 0.8, 2.7], "bonds_at_the_saddle": "O–H 1.33 Å", "log10_prefactor": 13.7}, {"step": "H2O* → H2O(g)", "times": "3", "rev-vdW-DF2": [0.84, 0.84, 6.6, 8.0, 9.0], "r²SCAN+rVV10": [1.0, 1.0, 4.9, 6.6, 7.8], "optB88-vdW": [0.83, 0.83, 6.7, 8.1, 9.0], "RPBE": [0.41, 0.41, 11.2, 11.8, 12.2], "log10_prefactor": 15.4}]}]}, "competing_reactions": {"fastest_steps_of_each_reactant_and_ligand": {"Ru(tmm)(CO)3*": [{"step": "Ru(tmm)(CO)3* → Ru(CO)3* + tmm*", "values": "as above"}, {"step": "Ru(tmm)(CO)3* → Ru(tmm)(CO)2* + CO*", "rev-vdW-DF2": [-1.01, 0.14, 11.5, 11.7, 11.9], "r²SCAN+rVV10": [-1.14, 0.13, 11.6, 11.8, 11.9], "optB88-vdW": [-0.92, 0.16, 11.4, 11.6, 11.7], "RPBE": [-0.73, 0.27, 10.2, 10.6, 10.9], "bonds_at_the_saddle": "Ru–O 2.39 Å", "log10_prefactor": 13.0}, {"step": "Ru(tmm)(CO)3* → Ru(CH2C(CH)CH2)(CO)3* + H*", "rev-vdW-DF2": [-0.66, 7.5, 8.6, 9.3], "r²SCAN+rVV10": [-0.69, 0.73, 7.3, 8.4, 9.2], "optB88-vdW": [-0.62, 0.83, 6.3, 7.5, 8.5], "RPBE": [-0.69, 0.84, 6.1, 7.4, 8.3], "bonds_at_the_saddle": "C–H 1.57 Å", "log10_prefactor": 14.8}, {"step": "Ru(tmm)(CO)3* → Ru(tmm)(CO)3(g)", "rev-vdW-DF2": [4.77, 4.77, -32.4, -23.5, -17.3], "r²SCAN+rVV10": [5.42, 5.42, -39.3, -29.2, -22.1], "optB88-vdW": [4.58, 4.58, -30.4, -21.8, -15.9], "RPBE": [2.24, 2.24, -5.4, -1.2, 1.7], "log10_prefactor": 18.5}], "O2*": [{"step": "O2* → 2 O*", "rev-vdW-DF2": [-3.57, 0.0, 13.0, 13.0, 13.0], "r²SCAN+rVV10": [-3.83, 0.02, 12.8, 12.9, 12.9], "optB88-vdW": [-3.57, 0.0, 13.0, 13.1, 13.1], "RPBE": [-3.41, 0.0, 13.0, 13.1, 13.1], "bonds_at_the_saddle": "O–O 1.51 Å", "log10_prefactor": 13.1}, {"step": "O2* → O2(g)", "rev-vdW-DF2": [2.83, 2.83, -13.4, -8.3, -4.7], "r²SCAN+rVV10": [2.8, 2.8, -13.1, -8.0, -4.4], "optB88-vdW": [2.86, 2.86, -13.8, -8.6, -4.9], "RPBE": [2.23, 2.23, -7.0, -3.0, -0.2], "log10_prefactor": 16.6}], "H2*": [{"step": "H2* → 2 H*, with no saddle by assumption", "values": "as above"}, {"step": "H2* → 2 H*", "rev-vdW-DF2": [-0.68, 0.11, 12.3, 12.5, 12.6], "r²SCAN+rVV10": [-0.75, 0.07, 12.7, 12.8, 12.8], "optB88-vdW": [-0.67, 0.12, 12.1, 12.3, 12.4], "RPBE": [-0.64, 0.13, 12.1, 12.2, 12.4], "bonds_at_the_saddle": "H–H 1.23 Å", "log10_prefactor": 13.4}, {"step": "H2* → H2(g)", "values": "as above"}], "tmm*": [{"step": "tmm* → CH2C(CH)CH2* + H*", "values": "as above"}, {"step": "tmm* + O* → CH2C(CH)CH2* + OH*", "rev-vdW-DF2": [0.08, 1.63, -2.4, 0.3, 2.3], "r²SCAN+rVV10": [0.01, 1.69, -3.0, -0.1, 1.9], "optB88-vdW": [0.25, 1.76, -3.8, -0.8, 1.3], "RPBE": [0.27, 1.96, -5.9, -2.5, -0.2], "bonds_at_the_saddle": "C–H 1.48 Å, H–O 1.30 Å", "log10_prefactor": 14.7}], "CO*": [{"step": "CO* → C* + O*", "rev-vdW-DF2": [-0.33, 0.89, 3.5, 5.1, 6.2], "r²SCAN+rVV10": [-0.4, 0.94, 3.0, 4.7, 5.9], "optB88-vdW": [-0.28, 0.9, 3.3, 5.0, 6.1], "RPBE": [-0.35, 0.93, 3.1, 4.8, 6.0], "bonds_at_the_saddle": "C–O 1.93 Å", "log10_prefactor": 13.0}, {"step": "CO* → CO(g)", "values": "as above"}]}, "the_precursor_alone": {"about": "One dose and purge of the precursor on the clean face at 400 °C, in rev-vdW-DF2's simulation.", "gases_given_off_less_taken_up_per_nm2": {"H2(g)": 14, "CO(g)": 14, "Ru(tmm)(CO)3(g)": -4.6, "CO2(g)": 0.017}, "left_on_each_nm2": {"C2*": 9.2}, "one_of_its_routes": "Ru(tmm)(CO)3(g) → Ru(s) + 3 CO(g) + 3 H2(g) + 2 C2*", "steps": [{"step": "Ru(tmm)(CO)3(g) → Ru(tmm)(CO)3*", "values": "as above"}, {"step": "Ru(tmm)(CO)3* → Ru(CO)3* + tmm*", "values": "as above"}, {"step": "Ru(CO)3* → Ru(CO)2* + CO*", "values": "as above"}, {"step": "tmm* → CH2C(CH)CH2* + H*", "values": "as above"}, {"step": "CH2C(CH)CH2* → CH2C(C)CH2* + H*", "values": "as above"}, {"step": "CH2C(C)CH2* → CH2C(C)CH* + H*", "values": "as above"}, {"step": "CH2C(C)CH* → CH2C(C)C* + H*", "values": "as above"}, {"step": "Ru(CO)2* → Ru(CO)* + CO*", "values": "as above"}, {"step": "CH2C(C)C* → CHC(C)C* + H*", "values": "as above"}, {"step": "CHC(C)C* → CCC* + CH*", "rev-vdW-DF2": [-0.85, 0.62, 7.1, 8.2, 9.0], "r²SCAN+rVV10": [-0.93, 0.63, 7.0, 8.1, 8.9], "optB88-vdW": [-0.82, 0.61, 7.2, 8.3, 9.1], "RPBE": [-0.79, 0.62, 7.2, 8.2, 9.0], "bonds_at_the_saddle": "C–C 2.02 Å", "log10_prefactor": 13.7}, {"step": "Ru(CO)* → Ru* + CO*", "values": "as above"}, {"step": "CCC* → C2* + C*", "values": "as above"}, {"step": "CO* → CO(g)", "times": "3", "values": "as above"}, {"step": "CH* → C* + H*", "rev-vdW-DF2": [-0.01, 0.87, 5.1, 6.5, 7.5], "r²SCAN+rVV10": [-0.07, 0.88, 5.0, 6.5, 7.5], "optB88-vdW": [0.03, 0.93, 4.4, 6.0, 7.1], "RPBE": [0.01, 0.92, 4.6, 6.1, 7.2], "bonds_at_the_saddle": "C–H 1.57 Å", "log10_prefactor": 14.2}, {"step": "2 C* → C2*", "values": "as above"}, {"step": "2 H* → H2*, with no saddle by assumption", "times": "3", "values": "as above"}, {"step": "H2* → H2(g)", "times": "3", "values": "as above"}, {"step": "Ru* → Ru(s)", "values": "as above"}]}, "by_thermodynamics": {"about": "Each reactant's most favourable overall reaction by itself or with the film, whatever its rate, among the calculated solids and this network's gases, by rev-vdW-DF2's free energy at 300 °C.", "Ru(tmm)(CO)3": {"reaction": "Ru(tmm)(CO)3(g) → Ru(s) + 4 C(s) + 3/2 CO2(g) + 3/2 CH4(g)", "electronic energy, and free energy at 200, 300 and 400 °C with each gas at 1 bar, in eV": {"rev-vdW-DF2": [-3.36, -4.34, -4.53, -4.72], "r²SCAN+rVV10": [-3.42, -4.4, -4.59, -4.78], "optB88-vdW": [-3.28, -4.26, -4.45, -4.64], "RPBE": [-2.65, -3.63, -3.83, -4.01]}, "agreement": "The functionals agree on the sign at 300 °C, where they differ by up to 0.76 eV, or 17% of its mean size."}, "O2": {"reaction": "Ru(s) + O2(g) → RuO2(s)", "electronic energy, and free energy at 200, 300 and 400 °C with each gas at 1 bar, in eV": {"rev-vdW-DF2": [-3.52, -2.56, -2.37, -2.18], "r²SCAN+rVV10": [-3.73, -2.77, -2.58, -2.4], "optB88-vdW": [-3.79, -2.83, -2.64, -2.45], "RPBE": [-2.5, -1.54, -1.35, -1.16]}, "agreement": "The functionals agree on the sign at 300 °C, where they differ by up to 1.29 eV, or 58% of its mean size."}, "H2": "none"}, "decomposition_in_the_gas": {"method": "Single points in Gaussian bases in our DFT code, on PBE0-D3(BJ) structures, for the single steps that a search with the learned potential OrbMol-v2 found likeliest. Saddles have transition-state theory's rates, and bonds that break without one a ceiling, from rejoining at every collision. The rates are for 10 Pa of the vapour in 100 Pa of N2, and are forward ones alone, so less is lost where the products rejoin. Surfaces, chains and routes of several steps aren't counted, and can be far faster. Against 5 measured rates of silanes' and aluminium alkyls' eliminations at high pressure, the rates were off by a mean factor of 18.1 in ωB97M-V, 19.8 in PBE0-D3(BJ) and 86.0 in r²SCAN-D4. As free-energy barriers, in ωB97M-V, 8 differences between them of over 0.2 eV (0.68 on average) were 29% off, and 100% had the right sign. So ωB97M-V missed our pass mark (tenfold, with differences under 50% off and 85% right in sign). No transition metal's rate was checked, nor the slowing at low pressure. These rates aren't in the simulation.", "Ru(tmm)(CO)3": {"fastest_at_400_°C": "Ru(tmm)(CO)3 → Ru(tmm)(CO)2 + CO", "log10 of a ceiling on the calculated channels' forward rate per second at 200, 300 and 400 °C": {"ωB97M-V": [-0.9, 2.5, 4.6], "PBE0-D3(BJ)": [-3.2, 0.6, 3.2], "r²SCAN-D4": [-3.7, 0.2, 2.9], "ωB97M(2)": [-2.6, 1.1, 3.6], "CCSD(T)": [-1.5, 2.0, 4.3]}}, "O2": {"fastest_at_400_°C": "O2 → 2 O", "log10 of a ceiling on the calculated channels' forward rate per second at 200, 300 and 400 °C": {"ωB97M-V": [-48.3, -38.7, -32.0], "PBE0-D3(BJ)": [-49.1, -39.4, -32.5], "r²SCAN-D4": [-51.4, -41.2, -34.1], "ωB97M(2)": [-47.9, -38.4, -31.7], "CCSD(T)": [-45.8, -36.6, -30.2]}}, "H2": {"fastest_at_400_°C": "H2 → 2 H", "log10 of a ceiling on the calculated channels' forward rate per second at 200, 300 and 400 °C": {"ωB97M-V": [-39.8, -31.6, -25.8], "PBE0-D3(BJ)": [-38.0, -30.1, -24.5], "r²SCAN-D4": [-39.4, -31.3, -25.6], "ωB97M(2)": [-39.8, -31.6, -25.8], "CCSD(T)": [-40.2, -31.9, -26.1]}}}}, "simulated_growth": {"about": "Simulated every 25 °C. Growth is the metal's atoms a nm² in the last cycle, and counts from 0.15. It's unlimited, as in chemical vapour deposition, if it's over 30 or if a dose of the precursor by itself still deposits over a quarter as much after 200 to 1,900 s of it, on the shared steps, which lack any traps or routes that this cycle's add. That deposit may then still be changing, by tenfold or more. What one reactant deposits otherwise is named at about that share, and etching is a net loss of the metal. Such rates assume an endless supply of gas. Self-limited growth needn't be saturated, since the cycle may clear the residues that stop a reactant by itself. A window is where growth is self-limited, the metal's share of the deposit is within 9 at.% of the film's, the precursor doesn't go on depositing with its residues, and no foreign solid is named. One is named only if it's favoured at the end of every dose (in unlimited growth, of the precursor's), among the elements and the incomplete set of compounds, nearly all binary, that were calculated. The face also has to hold over one atom a nm² of each of its foreign elements, even if only in whole ligands, so a solid may be favoured within a window too. Of several, the one that gains most for each of its atoms is named, though another may be more stable. All four functionals put every checked deposition from a halide, a carbonyl or RuO4 too far uphill, by about half of its enthalpy's mean size, so a lack of growth, or etching, may be false even where they agree.", "doubt": "In the model all sites are alike, and each fragment and top has the best place that was found, so on this face every site can act as the step's edge, and the terraces have no paths of their own. As the precursor lands, a ligand already lets go of much of its hold on the metal, so its binding includes that, and its first barriers aren't those of the whole molecule. Whether a search finds such a form is partly chance, and can make similar precursors' binding differ by over 2 eV. The precursor's carbon has no sink in the model's main runs, so any that stays shuts the face, and limits the growth by assumption. A lack of deposition by the precursor alone, or a window's upper end, is therefore no sign that it's stable. In the other limit, if its carbon can also become graphite with no barrier, which may be too easy, the precursor alone first goes on depositing at 125 °C in rev-vdW-DF2. Only bare C atoms and chains become graphite, so any other fragments can jam the face, and delay that by over 100 K. RuO2 or RuO3 leaves as fast as its vapour pressure in the model allows at 550 to 650 °C in rev-vdW-DF2; 600 to 650 °C in r²SCAN+rVV10; 525 to 650 °C in optB88-vdW; 400 to 575 °C in RPBE. That rate is an upper bound, and the pressure can be several powers of ten off, so any etching, onset or end of growth there is unsure. Up to 400 °C the film is etched as RuO4 in only some functionals (275 to 400 °C in RPBE), so that may be their error.", "rev-vdW-DF2": {"outcomes": {"50 to 100 °C": "no growth of Ru", "125 to 475 °C": "self-limited growth", "500 to 650 °C": "etching"}, "°C": [100, 150, 200, 250, 300, 350, 400], "Ru in a cycle": [0.039, 4.2, 4.5, 4.5, 4.7, 4.6, 4.5], "Ru from the precursor alone, with no sink for its carbon": [0.0051, 0, 0, 0, 0, 0, 0], "Ru from the precursor alone, if its residues can form solids, and its carbon graphite, with no barrier": [0.081, 6.2, 61, 980, 10000, 69000, 130000], "C left in broken ligands by its first dose": [15, 17, 17, 18, 18, 18, 18], "at_100_°C_where_the_cycles_give_no_growth": {"left_on_each_nm2": {"H*": 5.7, "CHCC*": 4.7, "O*": 2.9, "CH3CC*": 0.61}}}, "r²SCAN+rVV10": {"outcomes": {"50 to 100 °C": "no growth of Ru", "125 to 525 °C": "self-limited growth", "550 to 650 °C": "etching"}, "°C": [100, 150, 200, 250, 300, 350, 400], "Ru in a cycle": [0.02, 3.8, 4.4, 4.4, 4.6, 4.6, 4.6], "Ru from the precursor alone, with no sink for its carbon": [0, 0, 0, 0, 0, 0, 0], "Ru from the precursor alone, if its residues can form solids, and its carbon graphite, with no barrier": [0.0097, 1.3, 17, 260, 3000, 24000, 130000], "C left in broken ligands by its first dose": [16, 16, 18, 18, 18, 19, 19], "at_100_°C_where_the_cycles_give_no_growth": {"left_on_each_nm2": {"H*": 6.0, "CH3CC*": 4.2, "O*": 3.0, "CHCC*": 1.4}, "most_limiting_step": "H* + O* → OH*, in the dose and purge of H2. Its barrier on the bare face is 1.38 eV. Made ten times faster both ways, it raises the growth a few cycles later from 0.02 to 0.14, the most of 20 tried that pile up no residue. Over the last 20 of 200 more cycles the mean growth is 0.13 with that haste, and 0.02 without."}}, "optB88-vdW": {"outcomes": {"50 to 125 °C": "no growth of Ru", "150 to 500 °C": "self-limited growth", "525 to 650 °C": "etching"}, "°C": [100, 150, 200, 250, 300, 350, 400], "Ru in a cycle": [0.0053, 3.8, 4.6, 4.7, 4.8, 4.6, 4.3], "Ru from the precursor alone, with no sink for its carbon": [0, 0, 0, 0, 0, 0, 0], "Ru from the precursor alone, if its residues can form solids, and its carbon graphite, with no barrier": [0.013, 1.5, 19, 290, 3200, 24000, 130000], "C left in broken ligands by its first dose": [15, 15, 17, 18, 18, 18, 18], "at_125_°C_where_the_cycles_give_no_growth": {"left_on_each_nm2": {"CHCC*": 5.2, "O*": 3.0, "H*": 2.3, "CH3CC*": 0.34}, "most_limiting_step": "CHCC* → C2* + CH*, in the dose and purge of H2. Its barrier on the bare face is 1.13 eV. Made ten times faster both ways, it raises the growth a few cycles later from 0.00063 to 0.0058, the most of 24 tried that pile up no residue. Over the last 20 of 200 more cycles the mean growth is 0.0063 with that haste, and 0.00063 without."}}, "RPBE": {"outcomes": {"50 °C": "no growth of Ru, with solid RuO2 favoured", "75 to 100 °C": "no growth of Ru", "125 to 250 °C": "self-limited growth", "275 to 650 °C": "etching"}, "°C": [100, 150, 200, 250, 300, 350, 400], "Ru in a cycle": [0.026, 4.2, 4.9, 3.1, -180, -2900, -22000], "Ru from the precursor alone, with no sink for its carbon": [0.0084, 0, 0, 0, 0, 0, 0], "Ru from the precursor alone, if its residues can form solids, and its carbon graphite, with no barrier": [0.052, 3.6, 35, 420, 4200, 29000, 130000], "still_changing_in_the_last_cycle": "100 °C", "C left in broken ligands by its first dose": [12, 13, 15, 15, 14, 14, 13], "at_100_°C_where_the_cycles_give_no_growth": {"left_on_each_nm2": {"O*": 6.3, "CHCC*": 3.7, "CH2CC*": 0.69, "H*": 0.54}, "most_limiting_step": "None was found within a few cycles, but making tmm* + H* → CH3C(CH2)CH2* ten times faster both ways helps later. Over the last 20 of 200 more cycles the mean growth is 0.0089 with that haste, and 0.0032 without. No other step was followed so long."}}, "rev-vdW-DF2, if every adsorbate crowds every other": {"50 to 200 °C": "no growth of Ru, with solid RuO2 favoured", "225 °C": "self-limited growth, with solid C favoured", "250 to 475 °C": "self-limited growth", "500 to 650 °C": "etching"}}, "one_simulated_cycle": {"about": "Cycle 3 of rev-vdW-DF2's simulation at 275 °C, on each nm². Only the largest amounts are given.", "doses": [{"dose": "Ru(tmm)(CO)3", "gases_given_off_less_taken_up": {"CO(g)": 15, "H2(g)": 14, "Ru(tmm)(CO)3(g)": -4.7}, "left_after_its_purge": {"C2*": 8.9, "O*": 0.11}}, {"dose": "O2", "gases_given_off_less_taken_up": {"O2(g)": -26, "CO2(g)": 18}, "left_after_its_purge": {"O*": 16}}, {"dose": "H2", "gases_given_off_less_taken_up": {"H2(g)": -15, "H2O(g)": 15}, "left_after_its_purge": {"O*": 0.95}}]}, "simulated_window_up_to_400_°C": {"rev-vdW-DF2": "125 to 400 °C", "r²SCAN+rVV10": "125 to 400 °C", "optB88-vdW": "150 to 400 °C", "RPBE": "125 to 250 °C", "agreement": "All have one, and share 150 to 250 °C.", "rev-vdW-DF2, if every adsorbate crowds every other": "250 to 400 °C", "what the precursor's own deposition leaves of each window if its carbon can also become graphite with no barrier": {"rev-vdW-DF2": "none", "r²SCAN+rVV10": "125 °C", "optB88-vdW": "none", "RPBE": "none"}, "caveat": "Within rev-vdW-DF2's window, a long dose of the precursor by itself favours solid C. It might go on decomposing on that solid, which the model can't show, so a real window may end far lower.", "solids_within_a_cycle": "At 275 °C rev-vdW-DF2 favours solid C after Ru(tmm)(CO)3, by 0.93 eV an atom; and RuO2 after O2, by 0.70 eV an atom. The model keeps such atoms on top, for another dose to remove, so a real film may be less pure, or that solid."}}